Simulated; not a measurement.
{"formula": "V5Rh4Pd", "space_group": "P4/mmm", "property": "magnetic ground state among collinear orders", "method": {"name": "r²SCAN", "program": "dft", "known_error": "On metals of V to Ni other than oxides and halides in our tests, it told rightly whether a magnet has a net moment or is an antiferromagnet in 82 of 96, made strong magnets' net moments 14% too large on average, and gave moments to 13 of 22 that have no magnetic order. Its competing phases and elements may have used any of our builds. Put on one zero, their energies agreed within 0.13 meV per atom in nine of ten, but about one magnetic run in fifty ended in another state."}, "notes": ["The moments are spins alone, and a site's is that within a sphere whose radius is about 0.4 of its atom's shortest bond.", "A label such as V1 counts that element's sites, in the structure's order.", "Plain r²SCAN's moments in the antiferromagnetic metals that we tested were about right where the measured ones are large, but 1 to 2 μB too high where those are about 2 μB or less. Plain r²SCAN also gives moments, small or large, to many metals that have no magnetic order."], "caution": "Some of these results are doubtful; see the notes after them.", "values": {"magnetic_order": "antiferromagnetic", "kind_of_order_is_decided_in_this_method": true, "net_moment_μB_per_formula_unit": 0.0, "site_moments_μB": {"V1": [0.09, -0.09], "V2": [0.18, -0.18], "V3": [0.93, -0.93]}, "list_of_orders": [{"order": "the ground state's order (spins opposed in all of the V3–V3 pairs at 2.71 Å)", "energy_meV_per_magnetic_atom": -28}, {"order": "spins opposed in half of the V3–V3 pairs at 2.71 Å (1.1 μB on V)", "energy_meV_per_magnetic_atom": -13.8}, {"order": "no moments", "energy_meV_per_magnetic_atom": 0}]}, "structure": {"cell": {"a": 2.717, "c": 18.395}, "sites": [["V", "1a", 0, 0, 0], ["V", "2g", 0, 0, 0.1975], ["V", "2g", 0, 0, 0.3943], ["Rh", "2h", 0.5, 0.5, 0.0982], ["Rh", "2h", 0.5, 0.5, 0.2953], ["Pd", "1d", 0.5, 0.5, 0.5]], "relaxed_in": "r²SCAN", "starting_structure": "a calculated one from the Alexandria database"}, "ground_state": {"method": "r²SCAN", "program": "dft", "energy_above_hull_meV_per_atom": 50}, "notes_on_the_results": {"notes": ["By their coarse meshes of k-points, the list's energies can be several meV off.", "Spins are opposed in all of the V3–V3 pairs at 2.72 Å and in none at 3.84 Å. The spins form alternating (110) layers, 1.9 Å apart.", "This is the lowest state found from ten collinear starts. The list's distances and energies, per magnetic atom, are from rougher runs with fewer k-points, on the structure relaxed from parallel spins. With the two compared states relaxed and with the full k-points, this state lies 33 meV per magnetic atom below the state without moments. The atoms that count as magnetic here are 2/5 of the V."]}}